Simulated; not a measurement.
{"formula": "Ba7At2Cl12", "space_group": "P-6", "property": "relaxed structure and formation energy", "method": {"name": "r²SCAN+rVV10", "program": "our DFT code", "known_error": "On compounds with a large volume per atom in our tests, it missed measured formation enthalpies by 0.06 eV per atom and volumes by 1.7% on average."}, "notes": ["A learned potential took the relaxation's first steps, and DFT finished it. No distortion of lower symmetry was looked for, except any that an order of spins or orbitals brings, so the crystal may be unstable against one.", "The values with spin–orbit coupling rest on a further run, with no atom moved. All the others leave it out. In our tests on six compounds, our DFT code and VASP differed by 0.01 eV per atom on average in the coupling's effect on the formation energy.", "The hull is built from a list of measured and predicted phases of these elements, in the same method. Most of those were relaxed by a learned potential and then loosely by DFT, which in a few left the potential's cell as it was.", "A label such as Ba1 counts that element's sites, in the structure's order.", "The formation energy is relative to bcc Ba, solid At₂ (a calculated form, as the solid has never been made) and Cl₂ molecules.", "Our list of phases has no other structure of this formula, so none was compared.", "Nearly all the compounds of At from which the hull is built are copies of like elements' compounds, so a missing competing phase is likelier than usual.", "Spin–orbit coupling, left out unless a result names it, is strong in At. In our r²SCAN tests it raised four astatides' formation energies by 0.2 eV per At atom, lowered KAtF₄'s by as much, and narrowed the astatides' gaps by up to 0.9 eV.", "Astatine has no stable isotope, so this crystal is radioactive.", "The gap of a halide in r²SCAN+rVV10 is typically 25 to 35% too narrow, by our tests.", "With spin–orbit coupling a gap in r²SCAN+rVV10 is usually too narrow, so it needn't be nearer the real one than the gap without."], "structure": {"cell": {"a": 12.553, "c": 4.801}, "sites": [["Ba", "1a", 0, 0, 0], ["Ba", "3j", 0.4095, 0.116, 0], ["Ba", "3k", 0.1177, 0.7107, 0.5], ["At", "1c", "1/3", "2/3", 0], ["At", "1f", "2/3", "1/3", 0.5], ["Cl", "3j", 0.1196, 0.2769, 0], ["Cl", "3j", 0.4336, 0.3726, 0], ["Cl", "3k", 0.0506, 0.4367, 0.5], ["Cl", "3k", 0.2184, 0.1221, 0.5]], "relaxed_in": "r²SCAN+rVV10", "before_relaxation": {"source": "a guess, made by putting other elements into another crystal's structure, with its cell estimated from like compounds, by learned potentials and a fit to DFT's volumes", "space_group": "P-6", "cell": {"a": 12.666, "c": 4.852}, "sites": [["Ba", "1a", 0, 0, 0], ["Ba", "3j", 0.4058, 0.1105, 0], ["Ba", "3k", 0.1117, 0.7085, 0.5], ["At", "1c", "1/3", "2/3", 0], ["At", "1f", "2/3", "1/3", 0.5], ["Cl", "3j", 0.1225, 0.2766, 0], ["Cl", "3j", 0.4367, 0.3696, 0], ["Cl", "3k", 0.0558, 0.439, 0.5], ["Cl", "3k", 0.216, 0.1184, 0.5]]}}, "values": {"formation_energy_eV_per_atom": -2.876, "energy_above_hull_meV_per_atom": 0, "band_gap_eV": 4.36, "gap_is_direct": true, "least_direct_gap_eV": 4.36, "density_g_per_cm3": 4.58, "volume_Å3_per_atom": 31.2, "magnetic_order": "none", "formation_energy_with_spin_orbit_eV_per_atom": -2.854, "band_gap_with_spin_orbit_eV": 3.68, "least_direct_gap_with_spin_orbit_eV": 3.68, "dimensions_of_bonding": 3, "is_polar": false, "nearest_neighbours_Å": {"Ba–Cl": 3.02, "Ba–At": 3.85}, "neighbours": {"Ba1": "9 Cl (3 at 3.02 and 6 at 3.38 Å) [BaCl₉ tricapped trigonal prism]", "Ba2": "7 Cl at 3.07 to 3.42 Å and 2 At at 3.85 Å", "Ba3": "7 Cl at 3.08 to 3.22 Å and 2 At at 3.86 Å", "At1 and At2": "6 Ba at 3.85 to 3.86 Å", "Cl1": "4 Ba (1 at 3.02, 1 at 3.07 and 2 at 3.08 Å)", "Cl2 and Cl3": "4 Ba at 3.08 to 3.20 Å", "Cl4": "5 Ba (1 at 3.22, 2 at 3.38 and 2 at 3.42 Å)"}, "lowest_mixture_of_other_formulas": [{"formula": "BaCl2", "space_group": "Pnma", "share_of_atoms": 0.714, "formation_energy_eV_per_atom": -3.03, "structure_is_from": "the Materials Project"}, {"formula": "BaAtCl", "space_group": "Pnma", "share_of_atoms": 0.286, "formation_energy_eV_per_atom": -2.47, "structure_is_by_analogy": true}], "energy_above_that_mixture_meV_per_atom": -6}, "notes_on_the_results": {"notes": ["Through its 9 Cl, Ba1 shares faces with 5 Ba, edges with 6 Ba, and corners with 6 Ba. Through its 7 Cl, Ba2 shares a face with 1 Ba, edges with 8 Ba, and corners with 4 Ba. Through its 7 Cl, Ba3 shares edges with 10 Ba, and corners with 2 Ba. That count leaves out At.", "The relaxed crystal is itself among the listed phases, one built by analogy with a form of Ba₇I₂Cl₁₂.", "No moments survive from a start with parallel spins.", "The band gap is direct, at Γ."]}, "run_times": {"relaxation_and_ground_state": ["The learned potential PET-MAD, first guess at the structure, which DFT may not use (21 atoms): 9 s on 4 vCPUs (AMD EPYC).", "Our DFT code, r²SCAN+rVV10 single point, 2 runs (21 atoms): 57 s (16 k-points) and 3.3 min (20 k-points, spin-polarised) on 4 vCPUs (Intel Xeon).", "Our DFT code, r²SCAN+rVV10 single point (21 atoms, 72 k-points): 23 s on 16 vCPUs (Intel Xeon).", "Our DFT code, r²SCAN+rVV10 relaxation (21 atoms, 20 k-points, 7 steps): 2.1 min on 16 vCPUs (Intel Xeon).", "Our DFT code, r²SCAN+rVV10 single point with band energies (21 atoms, 20 k-points, bands at 40 k-points): 29 s on 16 vCPUs (AMD EPYC).", "Our DFT code, r²SCAN+rVV10 single point with band energies (21 atoms, 20 k-points, bands at 3 k-points): 82 s on 4 vCPUs (Intel Xeon).", "Our DFT code, r²SCAN+rVV10+SOC single point with band energies, 2 runs (21 atoms, 16 k-points): 2.5 min (bands at 8 k-points) and 14 min (with a search for the band edges over many further k-points) on 16 vCPUs (Intel Xeon).", "Together these used 5.7 vCPU-hours."]}}